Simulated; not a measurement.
{"formula": "Ta4WIr5", "space_group": "P4/mmm", "property": "Mössbauer parameters", "of": {"nucleus": "193Ir"}, "method": {"name": "r²SCAN", "program": "dft", "known_error": "These runs use's own PAW data, which differ from the ground state's."}, "notes": ["Spin–orbit coupling is left out, which can move the gradients at and beside Ta, W and Ir. In our tests it moved some heavy elements' by next to nothing, and Bi's in Bi₂Se₃ by over half."], "caution": "Some of these results are doubtful; see the notes after them.", "structure": {"cell": {"a": 2.841, "c": 19.36}, "sites": [["Ta", "2g", 0, 0, 0.1998], ["Ta", "2g", 0, 0, 0.3998], ["W", "1a", 0, 0, 0], ["Ir", "1d", 0.5, 0.5, 0.5], ["Ir", "2h", 0.5, 0.5, 0.0967], ["Ir", "2h", 0.5, 0.5, 0.2999]], "relaxed_in": "r²SCAN", "starting_structure": "a calculated one from the Alexandria database"}, "values": {"sites": {"Ir1": {"isomer_shift_mm_per_s": 0.95, "quadrupole_splitting_mm_per_s": 0.84, "Vzz_1e21_V_per_m2": 5.46, "asymmetry": 0, "Vzz_axis": "along c"}, "Ir2": {"isomer_shift_mm_per_s": 0.77, "quadrupole_splitting_mm_per_s": -0.65, "Vzz_1e21_V_per_m2": -4.24, "asymmetry": 0, "Vzz_axis": "along c"}, "Ir3": {"isomer_shift_mm_per_s": 0.95, "quadrupole_splitting_mm_per_s": 0.29, "Vzz_1e21_V_per_m2": 1.86, "asymmetry": 0, "Vzz_axis": "along c"}}, "mean_isomer_shift_mm_per_s": 0.88}, "ground_state": {"method": "r²SCAN", "program": "dft", "energy_above_hull_meV_per_atom": 39, "magnetic_order": "none"}, "notes_on_the_results": {"notes": ["The parameters are for atoms at rest. Velocities are for the γ ray of 73 keV. The splitting has the sign of eQVzz, for the ground level's tabulated quadrupole moment Q of +751 mb (Stone, IAEA, INDC(NDS)-0833, 2021). A site's number counts its element's sites in the structure's order.", "At Ir1, a coarser mesh of k-points changes the quadrupole splitting by 0.06 mm/s.", "At Ir3, a coarser mesh of k-points changes the quadrupole splitting by 0.03 mm/s.", "By Löwdin's projections in the DFT code, Ir1's d orbitals hold 7.92 electrons, and dxy + dx²−y² − (dxz + dyz)/2 − dz² is +0.01, with z along the axis of Vzz; Ir2's d orbitals hold 7.89 electrons, and dxy + dx²−y² − (dxz + dyz)/2 − dz² is 0.00, with z along the axis of Vzz; Ir3's d orbitals hold 7.91 electrons, and dxy + dx²−y² − (dxz + dyz)/2 − dz² is +0.02, with z along the axis of Vzz. These counts move charge from anions to cations, so they compare only between sites with like neighbours, and to about 0.03 electron. A positive imbalance makes Vzz more positive, but uneven p orbitals, which aren't counted, often outweigh it.", "The isomer shift is against Ir metal, from the density at the nucleus by a straight line that is fitted to the measured shifts of 7 sites. So few sites make the known error itself unsure, and five of them are complex ions, which we calculated in salts of our own choice."]}, "run_times": {"this_property": ["r²SCAN single point with electric field gradients (10 atoms, 2,400 k-points): 83 s on 4 vCPUs (Intel Xeon).", "r²SCAN single point with electric field gradients on a coarser k-mesh as a check (10 atoms, 1,296 k-points): 1.7 min on 4 vCPUs (Intel Xeon).", "r²SCAN single point (10 atoms, 576 k-points): 21 s on 4 vCPUs (AMD EPYC).", "Together these used 14 vCPU-minutes."]}}